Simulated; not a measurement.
{"formula": "Zr2Pd3", "space_group": "Cmcm", "property": "orbital make-up of the electronic states", "method": {"name": "r²SCAN, with Löwdin's projections of the states", "program": "our DFT code", "known_error": "In our tests on 61 crystals, our DFT code and VASP agreed within 0.05 eV on a centre and 1 point on a share nine times in ten, but another choice of orbitals often changes a share by 10 to 60% of itself, and typically moves a centre by 0.1 eV, or by 0.3 for an early metal's d and 0.7 for a metal's p."}, "notes": ["Our DFT code projects the states on free atoms' orbitals, made orthogonal by Löwdin's method, and our own script averages over energy, so counts and shares are approximate.", "A shell's centre is the mean energy of the middle 80% of its filled states, over all its element's atoms, and its marks are the means around their 10% and 90% points. Its count includes its share of the bonds, so a formally empty shell has one too.", "Energies are from the Fermi level, and states are counted down to −12 eV, or −17 for Zr 4d. A shell may have gaps between its marks, so its centre is a mean and needn't be a level. Weight in a distant band can pull a mark far out, and the centre too.", "Densities of states are of both spins, and are converged to about 5%, except beside narrow peaks and in dips. Those at the Fermi level are averaged over about 0.1 eV, so beside a steep edge they take in its tail.", "The rest of the states lies in shells that aren't named, such as most elements' outer s, or in no orbital, as between the atoms. Most metals' empty p shells aren't projected on, so their neighbours' counts and shares take in part of that weight."], "values": {"filled_shells": {"Zr 4d": {"electrons_per_atom": 2.9, "centre_eV": -2.62, "lower_mark_eV": -4.9, "upper_mark_eV": -0.4}, "Pd 4d": {"electrons_per_atom": 9.2, "centre_eV": -3.61, "lower_mark_eV": -4.9, "upper_mark_eV": -2.2}}, "states_at_the_fermi_level_per_eV_per_atom": 0.56, "mean_states_per_eV_per_atom_in_ranges_from_the_fermi_level": {"−1.5 to 0 eV": 0.55, "−0.3 to 0 eV": 0.54, "0 to 0.3 eV": 0.64, "0 to 1.5 eV": 0.78}, "shares_at_the_fermi_level_percent": {"Zr 4d": 58, "Pd 4d": 17, "the rest": 25}, "states_at_the_fermi_level_per_eV_per_atom_of_its_element": {"Zr 4d": 0.82, "Pd 4d": 0.16}}, "structure": {"cell": {"a": 14.845, "b": 4.929, "c": 4.862}, "sites": [["Zr", "8g", 0.1099, 0.2383, 0.25], ["Pd", "4c", 0, 0.7087, 0.25], ["Pd", "8g", 0.1976, 0.729, 0.25]], "relaxed_in": "r²SCAN", "starting_structure": "a calculated one from the Alexandria database"}, "ground_state": {"method": "r²SCAN", "program": "our DFT code", "energy_above_hull_meV_per_atom": 21, "magnetic_order": "none"}, "notes_on_the_results": {"notes": ["Within 1.5 eV of the Fermi level the density of states, per eV and atom and averaged over about 0.1 eV, is highest (0.98) at +1.35 eV. Within 1.5 eV of the Fermi level it is lowest (0.48) at −1.25 eV."]}, "run_times": {"this_property": ["Our DFT code, r²SCAN single point with density of states (10 atoms, 448 k-points, 14×14×14 k-mesh for the density of states): 71 s on 16 vCPUs (Intel Xeon)."]}}